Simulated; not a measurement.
{"material": "ZrC on N-terminated diamond(001)", "family": "contacts to diamond", "design": {"semiconductor": "diamond", "face": "(001)", "contact": "ZrC", "termination": "N"}, "name": "ZrC on N-terminated diamond(001)", "semiconductor": "diamond", "semiconductor_face": "(001)", "contact": "ZrC", "contact_structure": "rock salt", "contact_space_group": "Fm-3m", "spin": "none, so any magnetic order is left out", "terminating_element": "N", "segregated_element": null, "method": "Periodic cells of alternating semiconductor and contact, each with two interfaces and its own orientation of the contact, which takes the strain. The learned potential PET-MAD chose each cell's endings and arrangement. Our DFT code then relaxed all but the semiconductor's middle in r²SCAN (PAW, 480 eV). A barrier joins r²SCAN's Fermi level to the bulk's HSE06 band edges through the electrostatic potential in that middle, with spin–orbit coupling in the valence edge. It and the interface energy are means of the cell's two interfaces. The interface energy is against the bulk semiconductor and the strained contact, whose strain energy is the learned potential's, at the chemical potentials given, which are in the middle of any range that is left free, and against the pure element for any added atoms. That with no reservoir has each cell at the potentials that favour it least, of those that the two crystals allow. A relaxation has settled once its forces are under 0.12 eV/Å and the next step promises under 0.03 eV, or once they are under 0.35 eV/Å and two steps have gained under 0.03 eV.", "check_against_measurements": {"summary": "This method failed its comparison with measurements on such contacts. Against published hole barriers of 38 contacts on bare or terminated diamond, it was 0.62 eV off (root mean square), and 0.31 eV too high on average. The difference between two contacts or terminations was 0.66 eV off, which ties with the 0.67 eV of predicting none. Compounds and interface energies are unchecked. That comparison came before terminated faces were made to keep their order, and a rerun of most of those cases was no better. The calculated gap is 5.30 eV, against a measured 5.47 (as quoted by Baumann and Nemanich, Journal of Applied Physics 83, 2072, 1998). So these values are this method's, and aren't known to be a real contact's.", "properties": {}}, "notes": ["every interface is clean and at 0 K; the search lets the outer 3 to 4 Å of each crystal mix, which for a reactive metal can take up most or all of the contact, as that may be only 11 Å thick", "the search is short and can miss the lowest arrangement, and the barriers have no image lowering or band bending", "the k-mesh is shifted to leave out the zone's centre, so states at a band's very edge aren't sampled; a negative barrier means that the Fermi level lies in the band, and its size is rough", "VASP supplied the band edges' small steps from the k-mesh to the true extrema, and the spin–orbit shift", "each face has one terminating atom for each of its outer atoms, and the search favoured arrangements that keep that layer on it under the contact"], "electron_barrier_eV": 3.3, "hole_barrier_eV": 2.0, "hse06_band_gap_eV": 5.3, "interface_energy_J_per_m2": 3.83, "interface_energy_with_no_reservoir_J_per_m2": 3.83, "values_are": "means over the cells", "cells_without_a_result": 0, "barrier_standard_error_eV": 0.09, "barrier_standard_error_is": "from these cells' scatter", "chemical_potentials_against_the_elements_eV": {"C": 0.0, "Zr": -2.13}, "cells": [{"contact_face": "(100)", "contact_strains_percent": [1.4, 1.4], "area_angstrom2": 57.1, "formula": "C197N18Zr30", "electron_barrier_eV": 3.4, "hole_barrier_eV": 1.9, "interface_energy_J_per_m2": 4.47, "rough_electron_barriers_at_the_semiconductors_upper_and_lower_faces_from_the_field_in_its_middle_eV": [3.46, 3.34], "k_mesh": [4, 4, 1], "largest_force_eV_per_angstrom": 0.237, "relaxation_settled": true, "thickest_mixed_layer_angstrom": 0.0, "contact_atoms": 56, "contact_atoms_over_3.6_angstrom_from_the_semiconductors": 40, "structure_from_the_learned_potential": {"lattice_angstrom": [[7.553, 0.0, 0.0], [0.0, 7.553, 0.0], [3.717, -1.263, 33.222]], "species": ["Zr", "Zr", "Zr", "Zr", "C", "C", "C", "C", "Zr", "C", "C", "C", "Zr", "Zr", "Zr", "Zr", "Zr", "C", "N", "N", "N", "N", "N", "N", "N", "N", "N", "C", "C", "C", "C", "C", "C", "C", "C", "C", "C", "C", "C", "C", "C", "C", "C", "C", "C", "C", "C", "C", "C", "C", "C", "C", "C", "C", "C", "C", "C", "C", "C", "C", "C", "C", "C", "C", "C", "C", "C", "C", "C", "C", "C", "C", "C", "C", "C", "C", "C", "C", "C", "C", "C", "C", "C", "C", "C", "C", "C", "C", "C", "C", "C", "C", "C", "C", "C", "C", "C", "C", "C", "C", "C", "C", "C", "C", "C", "C", "C", "C", "C", "C", "C", "C", "C", "C", "C", "C", "C", "C", "C", "C", "C", "C", "C", "C", "C", "C", "C", "C", "C", "C", "C", "C", "C", "C", "C", "C", "C", "C", "C", "C", "C", "C", "C", "C", "C", "C", "C", "C", "C", "C", "C", "C", "C", "C", "C", "C", "C", "C", "C", "C", "C", "C", "C", "C", "C", "C", "C", "C", "C", "C", "C", "C", "C", "C", "C", "C", "C", "C", "C", "C", "C", "C", "C", "C", "C", "C", "C", "C", "C", "C", "C", "C", "C", "C", "C", "C", "C", "C", "N", "N", "N", "N", "N", "N", "N", "N", "N", "C", "Zr", "Zr", "Zr", "Zr", "Zr", "C", "C", "C", "C", "Zr", "C", "C", "C", "Zr", "Zr", "Zr", "Zr", "Zr", "Zr", "Zr", "Zr", "Zr", "C", "C", "C", "C", "C", "Zr", "Zr", "Zr", "Zr", "Zr", "C", "C", "C", "C", "C"], "cartesian_positions_angstrom": [[4.561, 2.259, -14.094], [6.118, 6.823, -14.05], [1.593, 0.745, -14.062], [3.092, 5.312, -14.047], [5.385, 4.495, -13.992], [3.816, 0.035, -13.931], [0.83, 6.04, -13.933], [2.308, 2.984, -13.944], [0.037, 3.742, -13.981], [6.852, 1.535, -13.901], [6.186, 6.834, -11.876], [3.208, 5.16, -11.866], [5.343, 4.74, -11.635], [2.385, 3.094, -11.605], [6.604, 1.424, -11.575], [0.846, 5.991, -11.559], [3.911, 7.347, -11.395], [0.15, 3.768, -11.242], [2.59, 1.313, -9.821], [0.045, 3.785, -9.802], [5.078, 1.236, -9.801], [4.981, 6.251, -9.726], [0.05, 1.245, -9.732], [5.031, 3.767, -9.722], [2.472, 6.291, -9.704], [0.017, 6.287, -9.643], [2.52, 3.799, -9.628], [3.815, 1.276, -8.959], [1.292, 1.257, -8.954], [6.275, 3.763, -8.941], [6.328, 1.233, -8.923], [6.293, 6.294, -8.914], [3.751, 6.249, -8.89], [1.299, 3.787, -8.88], [3.78, 3.775, -8.878], [1.26, 6.302, -8.853], [6.306, 2.508, -8.022], [3.781, -0.007, -8.02], [6.289, 5.026, -8.01], [6.293, 7.542, -8.008], [1.274, 2.512, -8.008], [1.276, 0.01, -7.999], [3.797, 2.506, -8.011], [1.261, 5.034, -7.972], [3.776, 5.019, -7.98], [0.008, 2.507, -7.131], [5.04, 7.555, -7.128], [5.043, 2.51, -7.129], [0.008, 0.003, -7.121], [5.036, 5.03, -7.114], [2.527, 0.014, -7.119], [2.536, 2.507, -7.121], [-0.002, 5.034, -7.119], [2.523, 5.026, -7.099], [5.044, 1.257, -6.232], [7.549, 1.257, -6.228], [5.04, 3.768, -6.23], [-0.002, 3.773, -6.236], [7.546, 6.291, -6.224], [2.525, 1.26, -6.22], [2.522, 6.296, -6.225], [5.041, 6.293, -6.23], [2.528, 3.768, -6.218], [1.262, 1.259, -5.34], [6.297, 3.772, -5.342], [6.293, 1.254, -5.339], [3.786, 1.258, -5.339], [6.292, 6.292, -5.332], [3.787, 3.771, -5.336], [1.261, 6.295, -5.341], [3.781, 6.298, -5.339], [1.259, 3.77, -5.346], [6.298, 2.511, -4.451], [6.297, 5.03, -4.446], [1.258, -0.002, -4.449], [1.254, 2.519, -4.448], [3.778, 5.033, -4.452], [3.777, -0.001, -4.446], [3.776, 2.517, -4.448], [1.256, 5.031, -4.452], [6.294, -0.001, -4.449], [0.0, 0.0, -3.561], [0.0, 2.518, -3.561], [0.0, 5.036, -3.561], [2.518, 0.0, -3.561], [2.518, 2.518, -3.561], [2.518, 5.036, -3.561], [5.036, 0.0, -3.561], [5.036, 2.518, -3.561], [5.036, 5.036, -3.561], [0.0, 1.259, -2.67], [0.0, 3.777, -2.67], [0.0, 6.294, -2.67], [2.518, 1.259, -2.67], [2.518, 3.777, -2.67], [2.518, 6.294, -2.67], [5.036, 1.259, -2.67], [5.036, 3.777, -2.67], [5.036, 6.294, -2.67], [1.259, 6.294, -1.78], [1.259, 1.259, -1.78], [1.259, 3.777, -1.78], [3.777, 6.294, -1.78], [3.777, 1.259, -1.78], [3.777, 3.777, -1.78], [6.294, 6.294, -1.78], [6.294, 1.259, -1.78], [6.294, 3.777, -1.78], [1.259, 7.553, -0.89], [1.259, 2.518, -0.89], [1.259, 5.036, -0.89], [3.777, 7.553, -0.89], [3.777, 2.518, -0.89], [3.777, 5.036, -0.89], [6.294, 7.553, -0.89], [6.294, 2.518, -0.89], [6.294, 5.036, -0.89], [2.518, 5.036, 0.0], [2.518, 0.0, 0.0], [2.518, 2.518, 0.0], [5.036, 5.036, 0.0], [5.036, 0.0, 0.0], [5.036, 2.518, 0.0], [7.553, 5.036, 0.0], [7.553, 0.0, 0.0], [7.553, 2.518, 0.0], [2.518, 6.294, 0.89], [2.518, 1.259, 0.89], [2.518, 3.777, 0.89], [5.036, 6.294, 0.89], [5.036, 1.259, 0.89], [5.036, 3.777, 0.89], [7.553, 6.294, 0.89], [7.553, 1.259, 0.89], [7.553, 3.777, 0.89], [3.777, 3.777, 1.78], [3.777, 6.294, 1.78], [3.777, 1.259, 1.78], [6.294, 3.777, 1.78], [6.294, 6.294, 1.78], [6.294, 1.259, 1.78], [1.259, 3.777, 1.78], [1.259, 6.294, 1.78], [1.259, 1.259, 1.78], [3.777, 5.036, 2.67], [3.777, 7.553, 2.67], [3.777, 2.518, 2.67], [6.294, 5.036, 2.67], [6.294, 7.553, 2.67], [6.294, 2.518, 2.67], [1.259, 5.036, 2.67], [1.259, 7.553, 2.67], [1.259, 2.518, 2.67], [5.036, 2.518, 3.561], [5.036, 5.036, 3.561], [5.036, 0.0, 3.561], [7.553, 2.518, 3.561], [7.553, 5.036, 3.561], [7.553, 0.0, 3.561], [2.518, 2.518, 3.561], [2.518, 5.036, 3.561], [2.518, 0.0, 3.561], [7.548, 3.776, 4.444], [-0.0, 1.257, 4.45], [5.042, 1.258, 4.446], [2.516, 1.26, 4.45], [5.037, 3.775, 4.445], [2.512, 3.776, 4.452], [2.514, 6.297, 4.453], [5.038, 6.294, 4.456], [7.553, 6.297, 4.458], [6.302, 1.25, 5.338], [1.245, 3.784, 5.332], [3.774, 6.299, 5.34], [1.258, 1.26, 5.338], [6.295, 3.77, 5.337], [3.778, 3.777, 5.336], [3.776, 1.27, 5.336], [1.259, 6.294, 5.352], [6.296, 6.29, 5.355], [1.243, 2.528, 6.201], [6.306, 2.503, 6.204], [6.292, 0.003, 6.224], [3.777, 2.524, 6.215], [3.78, 5.028, 6.214], [1.25, 5.032, 6.228], [3.766, 0.021, 6.218], [1.253, 0.012, 6.234], [6.292, 5.02, 6.234], [5.068, 2.494, 7.113], [2.526, 5.042, 7.105], [2.482, 2.545, 7.11], [5.025, 7.545, 7.105], [-0.001, 2.52, 7.12], [2.517, 0.018, 7.137], [7.535, 0.041, 7.145], [5.025, 5.018, 7.14], [0.006, 4.99, 7.156], [5.054, 6.29, 7.873], [2.501, 6.298, 7.866], [0.014, 3.752, 7.942], [7.525, 1.279, 7.933], [5.078, 3.693, 7.972], [2.47, 1.343, 7.963], [2.519, 3.788, 7.976], [5.028, 1.249, 7.978], [7.54, 6.299, 8.04], [-0.003, 6.291, 9.48], [3.771, 2.517, 9.528], [6.556, 4.153, 9.814], [0.988, 0.881, 9.812], [5.134, 7.033, 9.853], [2.411, 5.555, 9.847], [3.036, 0.125, 10.107], [4.51, 4.904, 10.107], [6.806, 4.016, 12.119], [0.74, 1.009, 12.123], [7.547, 6.293, 12.223], [3.773, 2.513, 12.157], [5.333, 7.088, 12.215], [2.208, 5.49, 12.206], [6.045, 1.771, 12.287], [1.499, 3.256, 12.282], [3.056, 0.292, 12.284], [4.488, 4.737, 12.282], [6.794, 4.031, 14.548], [3.772, 2.514, 14.576], [0.752, 0.998, 14.557], [5.289, 7.037, 14.558], [2.259, 5.544, 14.545], [3.017, 0.247, 14.585], [7.548, 6.291, 14.517], [4.532, 4.777, 14.58], [1.505, 3.252, 14.521], [6.043, 1.764, 14.529], [4.525, 4.77, 16.903], [1.514, 3.273, 16.893], [6.031, 1.769, 16.889], [3.026, 0.25, 16.903], [7.555, 6.284, 16.877], [0.749, 0.994, 16.908], [5.286, 7.042, 16.932], [2.262, 5.534, 16.876], [6.804, 4.02, 16.869], [3.783, 2.506, 16.93]]}, "structure_relaxed_in_r2scan": {"lattice_angstrom": [[7.553, 0.0, 0.0], [0.0, 7.553, 0.0], [3.732, -1.261, 33.245]], "species": ["Zr", "Zr", "Zr", "Zr", "C", "C", "C", "C", "Zr", "C", "C", "C", "Zr", "Zr", "Zr", "Zr", "Zr", "C", "N", "N", "N", "N", "N", "N", "N", "N", "N", "C", "C", "C", "C", "C", "C", "C", "C", "C", "C", "C", "C", "C", "C", "C", "C", "C", "C", "C", "C", "C", "C", "C", "C", "C", "C", "C", "C", "C", "C", "C", "C", "C", "C", "C", "C", "C", "C", "C", "C", "C", "C", "C", "C", "C", "C", "C", "C", "C", "C", "C", "C", "C", "C", "C", "C", "C", "C", "C", "C", "C", "C", "C", "C", "C", "C", "C", "C", "C", "C", "C", "C", "C", "C", "C", "C", "C", "C", "C", "C", "C", "C", "C", "C", "C", "C", "C", "C", "C", "C", "C", "C", "C", "C", "C", "C", "C", "C", "C", "C", "C", "C", "C", "C", "C", "C", "C", "C", "C", "C", "C", "C", "C", "C", "C", "C", "C", "C", "C", "C", "C", "C", "C", "C", "C", "C", "C", "C", "C", "C", "C", "C", "C", "C", "C", "C", "C", "C", "C", "C", "C", "C", "C", "C", "C", "C", "C", "C", "C", "C", "C", "C", "C", "C", "C", "C", "C", "C", "C", "C", "C", "C", "C", "C", "C", "C", "C", "C", "C", "C", "C", "N", "N", "N", "N", "N", "N", "N", "N", "N", "C", "Zr", "Zr", "Zr", "Zr", "Zr", "C", "C", "C", "C", "Zr", "C", "C", "C", "Zr", "Zr", "Zr", "Zr", "Zr", "Zr", "Zr", "Zr", "Zr", "C", "C", "C", "C", "C", "Zr", "Zr", "Zr", "Zr", "Zr", "C", "C", "C", "C", "C"], "cartesian_positions_angstrom": [[4.568, 2.275, -14.099], [6.139, 6.826, -14.041], [1.578, 0.766, -14.081], [3.062, 5.311, -14.035], [5.394, 4.517, -13.997], [3.791, 0.034, -13.912], [0.825, 6.044, -13.953], [2.296, 2.994, -13.942], [0.023, 3.751, -14.004], [6.831, 1.545, -13.926], [6.122, 6.853, -11.899], [3.21, 5.146, -11.888], [5.338, 4.756, -11.652], [2.434, 3.054, -11.642], [6.56, 1.464, -11.589], [0.89, 6.021, -11.576], [3.922, 7.355, -11.456], [0.145, 3.822, -11.223], [2.583, 1.31, -9.842], [0.04, 3.784, -9.791], [5.074, 1.251, -9.778], [4.977, 6.245, -9.735], [0.024, 1.264, -9.743], [5.039, 3.758, -9.725], [2.468, 6.294, -9.72], [0.01, 6.289, -9.676], [2.513, 3.816, -9.641], [3.803, 1.283, -8.966], [1.28, 1.262, -8.975], [6.27, 3.758, -8.935], [6.314, 1.233, -8.918], [6.289, 6.294, -8.928], [3.752, 6.254, -8.906], [1.295, 3.791, -8.898], [3.778, 3.786, -8.901], [1.248, 6.303, -8.87], [6.306, 2.506, -8.019], [3.778, 0.0, -8.029], [6.289, 5.031, -8.023], [6.296, 7.546, -8.013], [1.267, 2.509, -8.023], [1.27, 0.017, -8.01], [3.79, 2.517, -8.013], [1.25, 5.041, -7.979], [3.766, 5.029, -7.979], [0.007, 2.514, -7.131], [5.038, 7.555, -7.136], [5.042, 2.52, -7.13], [0.004, 0.01, -7.126], [5.036, 5.033, -7.12], [2.525, 0.008, -7.132], [2.525, 2.514, -7.131], [-0.01, 5.038, -7.119], [2.512, 5.028, -7.101], [5.034, 1.26, -6.24], [7.553, 1.261, -6.229], [5.034, 3.773, -6.229], [-0.004, 3.776, -6.233], [7.548, 6.301, -6.229], [2.524, 1.259, -6.233], [2.518, 6.3, -6.225], [5.034, 6.3, -6.235], [2.521, 3.769, -6.221], [1.263, 1.265, -5.346], [6.292, 3.778, -5.342], [6.289, 1.263, -5.344], [3.781, 1.262, -5.343], [6.289, 6.299, -5.342], [3.779, 3.778, -5.334], [1.256, 6.3, -5.34], [3.778, 6.301, -5.342], [1.257, 3.778, -5.343], [6.294, 2.522, -4.45], [6.296, 5.038, -4.45], [1.258, 0.007, -4.453], [1.258, 2.521, -4.452], [3.776, 5.042, -4.45], [3.778, 0.004, -4.449], [3.778, 2.519, -4.449], [1.258, 5.038, -4.45], [6.295, 0.003, -4.452], [0.0, 0.0, -3.561], [0.0, 2.518, -3.561], [0.0, 5.036, -3.561], [2.518, 0.0, -3.561], [2.518, 2.518, -3.561], [2.518, 5.036, -3.561], [5.036, 0.0, -3.561], [5.036, 2.518, -3.561], [5.036, 5.036, -3.561], [0.0, 1.259, -2.67], [0.0, 3.777, -2.67], [0.0, 6.294, -2.67], [2.518, 1.259, -2.67], [2.518, 3.777, -2.67], [2.518, 6.294, -2.67], [5.036, 1.259, -2.67], [5.036, 3.777, -2.67], [5.036, 6.294, -2.67], [1.259, 6.294, -1.78], [1.259, 1.259, -1.78], [1.259, 3.777, -1.78], [3.777, 6.294, -1.78], [3.777, 1.259, -1.78], [3.777, 3.777, -1.78], [6.294, 6.294, -1.78], [6.294, 1.259, -1.78], [6.294, 3.777, -1.78], [1.259, 7.553, -0.89], [1.259, 2.518, -0.89], [1.259, 5.036, -0.89], [3.777, 7.553, -0.89], [3.777, 2.518, -0.89], [3.777, 5.036, -0.89], [6.294, 7.553, -0.89], [6.294, 2.518, -0.89], [6.294, 5.036, -0.89], [2.518, 5.036, 0.0], [2.518, 0.0, 0.0], [2.518, 2.518, 0.0], [5.036, 5.036, 0.0], [5.036, 0.0, 0.0], [5.036, 2.518, 0.0], [7.553, 5.036, 0.0], [7.553, 0.0, 0.0], [7.553, 2.518, 0.0], [2.518, 6.294, 0.89], [2.518, 1.259, 0.89], [2.518, 3.777, 0.89], [5.036, 6.294, 0.89], [5.036, 1.259, 0.89], [5.036, 3.777, 0.89], [7.553, 6.294, 0.89], [7.553, 1.259, 0.89], [7.553, 3.777, 0.89], [3.777, 3.777, 1.78], [3.777, 6.294, 1.78], [3.777, 1.259, 1.78], [6.294, 3.777, 1.78], [6.294, 6.294, 1.78], [6.294, 1.259, 1.78], [1.259, 3.777, 1.78], [1.259, 6.294, 1.78], [1.259, 1.259, 1.78], [3.777, 5.036, 2.67], [3.777, 7.553, 2.67], [3.777, 2.518, 2.67], [6.294, 5.036, 2.67], [6.294, 7.553, 2.67], [6.294, 2.518, 2.67], [1.259, 5.036, 2.67], [1.259, 7.553, 2.67], [1.259, 2.518, 2.67], [5.036, 2.518, 3.561], [5.036, 5.036, 3.561], [5.036, 0.0, 3.561], [7.553, 2.518, 3.561], [7.553, 5.036, 3.561], [7.553, 0.0, 3.561], [2.518, 2.518, 3.561], [2.518, 5.036, 3.561], [2.518, 0.0, 3.561], [7.552, 3.778, 4.446], [0.001, 1.257, 4.446], [5.035, 1.259, 4.448], [2.518, 1.259, 4.448], [5.036, 3.776, 4.449], [2.517, 3.776, 4.449], [2.518, 6.296, 4.453], [5.038, 6.294, 4.453], [7.555, 6.294, 4.455], [6.301, 1.256, 5.337], [1.25, 3.78, 5.339], [3.778, 6.294, 5.347], [1.258, 1.262, 5.343], [6.296, 3.772, 5.344], [3.781, 3.773, 5.341], [3.773, 1.263, 5.342], [1.259, 6.295, 5.354], [6.298, 6.292, 5.354], [1.249, 2.526, 6.218], [6.302, 2.508, 6.218], [6.291, 0.001, 6.231], [3.776, 2.518, 6.228], [3.782, 5.02, 6.225], [1.26, 5.034, 6.232], [3.769, 0.014, 6.227], [1.263, 0.009, 6.242], [6.294, 5.025, 6.243], [5.066, 2.495, 7.131], [2.527, 5.039, 7.12], [2.486, 2.542, 7.132], [5.026, 7.549, 7.121], [-0.001, 2.516, 7.14], [2.525, 0.004, 7.159], [7.546, 0.042, 7.158], [5.027, 5.032, 7.155], [0.008, 4.995, 7.163], [5.039, 6.3, 7.892], [2.512, 6.287, 7.889], [0.032, 3.769, 7.948], [7.518, 1.264, 7.947], [5.066, 3.698, 7.988], [2.484, 1.34, 7.992], [2.518, 3.784, 7.981], [5.027, 1.254, 7.981], [7.555, 6.296, 8.036], [-0.0, 6.296, 9.478], [3.788, 2.523, 9.53], [6.55, 4.132, 9.829], [1.011, 0.912, 9.825], [5.146, 7.031, 9.91], [2.404, 5.557, 9.903], [3.038, 0.092, 10.145], [4.511, 4.934, 10.148], [6.806, 4.034, 12.14], [0.747, 1.004, 12.144], [7.55, 6.302, 12.256], [3.781, 2.519, 12.208], [5.329, 7.119, 12.238], [2.229, 5.47, 12.241], [6.046, 1.777, 12.309], [1.506, 3.268, 12.306], [3.051, 0.307, 12.294], [4.504, 4.742, 12.297], [6.799, 4.04, 14.584], [3.774, 2.522, 14.598], [0.757, 1.007, 14.581], [5.29, 7.036, 14.575], [2.267, 5.566, 14.566], [3.012, 0.241, 14.602], [7.551, 6.3, 14.538], [4.542, 4.804, 14.599], [1.509, 3.26, 14.536], [6.05, 1.776, 14.543], [4.535, 4.778, 16.918], [1.514, 3.292, 16.909], [6.038, 1.78, 16.892], [3.026, 0.263, 16.908], [7.565, 6.291, 16.891], [0.745, 1.006, 16.93], [5.29, 7.054, 16.953], [2.26, 5.534, 16.9], [6.815, 4.023, 16.888], [3.789, 2.517, 16.942]]}}, {"contact_face": "(110)", "contact_strains_percent": [6.9, 0.8], "area_angstrom2": 50.7, "formula": "C181N16Zr24", "electron_barrier_eV": 3.27, "hole_barrier_eV": 2.02, "interface_energy_J_per_m2": 3.89, "rough_electron_barriers_at_the_semiconductors_upper_and_lower_faces_from_the_field_in_its_middle_eV": [3.43, 3.11], "k_mesh": [6, 4, 1], "largest_force_eV_per_angstrom": 0.262, "relaxation_settled": true, "thickest_mixed_layer_angstrom": 0.0, "contact_atoms": 45, "contact_atoms_over_3.6_angstrom_from_the_semiconductors": 36, "structure_from_the_learned_potential": {"lattice_angstrom": [[5.035, 0.0, 0.0], [0.0, 10.071, 0.0], [0.407, 0.991, 32.914]], "species": ["Zr", "Zr", "Zr", "C", "C", "C", "Zr", "C", "Zr", "Zr", "C", "C", "Zr", "Zr", "Zr", "C", "N", "N", "N", "N", "N", "N", "N", "N", "C", "C", "C", "C", "C", "C", "C", "C", "C", "C", "C", "C", "C", "C", "C", "C", "C", "C", "C", "C", "C", "C", "C", "C", "C", "C", "C", "C", "C", "C", "C", "C", "C", "C", "C", "C", "C", "C", "C", "C", "C", "C", "C", "C", "C", "C", "C", "C", "C", "C", "C", "C", "C", "C", "C", "C", "C", "C", "C", "C", "C", "C", "C", "C", "C", "C", "C", "C", "C", "C", "C", "C", "C", "C", "C", "C", "C", "C", "C", "C", "C", "C", "C", "C", "C", "C", "C", "C", "C", "C", "C", "C", "C", "C", "C", "C", "C", "C", "C", "C", "C", "C", "C", "C", "C", "C", "C", "C", "C", "C", "C", "C", "C", "C", "C", "C", "C", "C", "C", "C", "C", "C", "C", "C", "C", "C", "C", "C", "C", "C", "C", "C", "C", "C", "C", "C", "C", "C", "C", "C", "C", "C", "C", "C", "C", "C", "C", "C", "C", "C", "C", "C", "C", "C", "C", "C", "C", "C", "C", "C", "N", "N", "N", "N", "N", "N", "N", "N", "C", "Zr", "C", "Zr", "Zr", "C", "C", "Zr", "C", "Zr", "Zr", "C", "C", "Zr", "C", "Zr", "Zr", "Zr", "Zr", "Zr", "C", "C", "C", "Zr", "Zr", "Zr", "C", "C", "C"], "cartesian_positions_angstrom": [[2.509, 8.803, -13.591], [2.51, 5.436, -13.512], [2.511, 2.101, -13.518], [-0.005, 5.427, -13.422], [-0.007, 2.11, -13.42], [5.029, 8.8, -13.382], [-0.008, 3.768, -11.977], [2.517, 3.766, -11.877], [5.026, 0.388, -11.883], [5.027, 7.146, -11.881], [2.51, 0.478, -11.808], [2.512, 7.054, -11.805], [2.497, 8.802, -10.542], [2.519, 5.373, -10.253], [2.519, 2.159, -10.256], [5.039, 8.816, -9.822], [3.881, 8.811, -8.904], [1.248, 3.772, -8.881], [1.145, 8.816, -8.884], [3.802, 3.778, -8.885], [1.235, 1.28, -8.831], [3.807, 1.282, -8.832], [1.24, 6.271, -8.831], [3.811, 6.269, -8.84], [3.797, 0.061, -8.02], [1.23, 0.063, -8.016], [3.803, 7.487, -8.019], [1.239, 2.539, -8.006], [1.244, 5.009, -8.009], [1.24, 7.49, -8.018], [3.796, 2.542, -8.009], [3.791, 5.012, -8.008], [2.511, 10.068, -7.149], [2.519, 7.561, -7.144], [5.032, 0.02, -7.111], [5.04, 7.528, -7.113], [0.0, 5.01, -7.105], [2.52, 2.526, -7.103], [-0.002, 2.541, -7.095], [2.52, 5.018, -7.105], [2.52, 8.816, -6.246], [2.517, 1.258, -6.236], [2.521, 6.289, -6.244], [5.034, 8.805, -6.239], [2.512, 3.775, -6.214], [-0.003, 1.269, -6.226], [-0.002, 6.275, -6.229], [5.035, 3.778, -6.212], [3.777, 1.257, -5.34], [3.777, 8.809, -5.346], [1.259, 8.81, -5.346], [1.262, 6.289, -5.347], [1.254, 1.257, -5.34], [1.257, 3.775, -5.326], [3.775, 6.292, -5.342], [3.775, 3.779, -5.329], [3.776, 7.551, -4.452], [3.776, -0.002, -4.452], [1.259, 5.036, -4.45], [1.259, -0.001, -4.452], [1.261, 7.545, -4.458], [1.261, 2.517, -4.448], [3.773, 2.516, -4.45], [3.775, 5.036, -4.445], [2.518, 7.553, -3.561], [2.518, 0.0, -3.561], [2.518, 2.518, -3.561], [2.518, 5.036, -3.561], [0.0, 7.553, -3.561], [0.0, 0.0, -3.561], [0.0, 2.518, -3.561], [5.036, 5.036, -3.561], [2.518, 8.812, -2.67], [2.518, 1.259, -2.67], [2.518, 3.777, -2.67], [2.518, 6.294, -2.67], [0.0, 8.812, -2.67], [0.0, 1.259, -2.67], [5.036, 3.777, -2.67], [5.036, 6.294, -2.67], [3.777, 6.294, -1.78], [3.777, 8.812, -1.78], [3.777, 1.259, -1.78], [3.777, 3.777, -1.78], [1.259, 6.294, -1.78], [1.259, 8.812, -1.78], [1.259, 1.259, -1.78], [1.259, 3.777, -1.78], [3.777, 7.553, -0.89], [3.777, 10.071, -0.89], [3.777, 2.518, -0.89], [3.777, 5.036, -0.89], [1.259, 7.553, -0.89], [1.259, 10.071, -0.89], [1.259, 2.518, -0.89], [1.259, 5.036, -0.89], [0.0, 5.036, 0.0], [0.0, 7.553, 0.0], [0.0, 0.0, 0.0], [0.0, 2.518, 0.0], [2.518, 5.036, 0.0], [2.518, 7.553, 0.0], [2.518, 0.0, 0.0], [2.518, 2.518, 0.0], [0.0, 6.294, 0.89], [0.0, 8.812, 0.89], [0.0, 1.259, 0.89], [5.036, 3.777, 0.89], [2.518, 6.294, 0.89], [2.518, 8.812, 0.89], [2.518, 1.259, 0.89], [2.518, 3.777, 0.89], [1.259, 3.777, 1.78], [1.259, 6.294, 1.78], [1.259, 8.812, 1.78], [1.259, 1.259, 1.78], [3.777, 3.777, 1.78], [3.777, 6.294, 1.78], [3.777, 8.812, 1.78], [3.777, 1.259, 1.78], [1.259, 5.036, 2.67], [1.259, 7.553, 2.67], [1.259, 0.0, 2.67], [1.259, 2.518, 2.67], [3.777, 5.036, 2.67], [3.777, 7.553, 2.67], [3.777, 0.0, 2.67], [3.777, 2.518, 2.67], [2.518, 2.518, 3.561], [2.518, 5.036, 3.561], [2.518, 7.553, 3.561], [2.518, 0.0, 3.561], [5.036, 2.518, 3.561], [5.036, 5.036, 3.561], [5.036, 7.553, 3.561], [0.0, 0.0, 3.561], [-0.004, 3.773, 4.448], [2.518, 3.781, 4.439], [0.005, 6.298, 4.452], [2.514, 1.251, 4.452], [2.514, 6.296, 4.448], [2.517, 8.815, 4.453], [5.037, 1.255, 4.454], [0.003, 8.812, 4.455], [3.769, 3.775, 5.325], [3.781, 6.3, 5.331], [1.259, 3.77, 5.335], [1.261, 8.808, 5.355], [1.264, 6.299, 5.349], [1.256, 1.258, 5.352], [3.777, 8.82, 5.348], [3.773, 1.251, 5.345], [3.778, 5.032, 6.2], [3.767, 2.519, 6.21], [1.26, 5.027, 6.224], [3.78, 7.563, 6.23], [1.245, 2.519, 6.225], [1.265, 7.55, 6.247], [1.264, 10.068, 6.249], [3.775, 10.069, 6.256], [2.546, 5.026, 7.099], [5.003, 2.531, 7.104], [2.512, 2.518, 7.104], [5.014, 5.041, 7.101], [2.54, 7.54, 7.127], [0.004, 7.56, 7.13], [0.01, 10.074, 7.147], [2.506, 10.066, 7.153], [5.032, 6.286, 7.989], [2.537, 3.771, 7.982], [2.555, 6.269, 7.984], [5.009, 3.789, 7.985], [5.003, 1.281, 8.009], [2.47, 1.269, 8.032], [2.548, 8.788, 8.028], [0.042, 8.817, 8.048], [1.273, 3.848, 8.83], [1.29, 6.249, 8.833], [1.201, 1.502, 8.86], [3.718, 1.305, 8.907], [3.814, 8.765, 8.904], [3.789, 6.312, 8.945], [1.347, 8.666, 8.965], [3.771, 3.707, 8.965], [1.246, 5.05, 9.568], [1.255, 2.665, 9.629], [1.29, 7.392, 9.659], [3.785, 7.539, 9.729], [3.781, 2.458, 9.783], [3.765, 10.044, 9.791], [3.727, 4.963, 9.886], [1.477, 9.502, 10.193], [2.657, 9.896, 10.738], [0.397, 1.329, 11.043], [3.181, 4.953, 11.188], [0.146, 8.095, 11.309], [0.41, 4.772, 11.414], [0.43, 3.02, 12.751], [0.472, 6.476, 12.828], [2.971, 3.128, 12.82], [0.278, 9.797, 12.824], [2.893, 6.363, 12.922], [2.876, 9.821, 13.013], [2.925, 4.725, 14.394], [2.922, 1.454, 14.425], [0.385, 1.412, 14.445], [2.902, 8.111, 14.466], [0.386, 8.132, 14.527], [0.418, 4.744, 14.553], [2.923, 3.077, 16.123], [2.923, 6.444, 16.152], [2.908, 9.801, 16.154], [0.4, 9.799, 16.155], [0.401, 3.08, 16.13], [0.394, 6.432, 16.14], [0.403, 4.76, 17.756], [0.4, 8.114, 17.775], [0.401, 1.409, 17.756], [2.915, 1.396, 17.762], [2.918, 4.758, 17.753], [2.915, 8.122, 17.765]]}, "structure_relaxed_in_r2scan": {"lattice_angstrom": [[5.035, 0.0, 0.0], [0.0, 10.071, 0.0], [0.41, 1.012, 32.932]], "species": ["Zr", "Zr", "Zr", "C", "C", "C", "Zr", "C", "Zr", "Zr", "C", "C", "Zr", "Zr", "Zr", "C", "N", "N", "N", "N", "N", "N", "N", "N", "C", "C", "C", "C", "C", "C", "C", "C", "C", "C", "C", "C", "C", "C", "C", "C", "C", "C", "C", "C", "C", "C", "C", "C", "C", "C", "C", "C", "C", "C", "C", "C", "C", "C", "C", "C", "C", "C", "C", "C", "C", "C", "C", "C", "C", "C", "C", "C", "C", "C", "C", "C", "C", "C", "C", "C", "C", "C", "C", "C", "C", "C", "C", "C", "C", "C", "C", "C", "C", "C", "C", "C", "C", "C", "C", "C", "C", "C", "C", "C", "C", "C", "C", "C", "C", "C", "C", "C", "C", "C", "C", "C", "C", "C", "C", "C", "C", "C", "C", "C", "C", "C", "C", "C", "C", "C", "C", "C", "C", "C", "C", "C", "C", "C", "C", "C", "C", "C", "C", "C", "C", "C", "C", "C", "C", "C", "C", "C", "C", "C", "C", "C", "C", "C", "C", "C", "C", "C", "C", "C", "C", "C", "C", "C", "C", "C", "C", "C", "C", "C", "C", "C", "C", "C", "C", "C", "C", "C", "C", "C", "N", "N", "N", "N", "N", "N", "N", "N", "C", "Zr", "C", "Zr", "Zr", "C", "C", "Zr", "C", "Zr", "Zr", "C", "C", "Zr", "C", "Zr", "Zr", "Zr", "Zr", "Zr", "C", "C", "C", "Zr", "Zr", "Zr", "C", "C", "C"], "cartesian_positions_angstrom": [[2.515, 8.807, -13.592], [2.516, 5.439, -13.528], [2.514, 2.105, -13.534], [-0.005, 5.424, -13.455], [-0.004, 2.116, -13.451], [5.03, 8.805, -13.392], [0.002, 3.772, -12.021], [2.508, 3.767, -11.882], [5.026, 0.414, -11.914], [5.027, 7.122, -11.904], [2.515, 0.441, -11.814], [2.514, 7.101, -11.81], [2.494, 8.806, -10.524], [2.518, 5.351, -10.266], [2.518, 2.187, -10.267], [5.037, 8.813, -9.83], [3.871, 8.811, -8.887], [1.252, 3.774, -8.878], [1.151, 8.812, -8.871], [3.794, 3.776, -8.882], [1.234, 1.276, -8.84], [3.801, 1.277, -8.834], [1.235, 6.273, -8.837], [3.804, 6.272, -8.836], [3.794, 0.055, -8.021], [1.236, 0.059, -8.018], [3.798, 7.494, -8.022], [1.24, 2.529, -8.011], [1.241, 5.02, -8.012], [1.24, 7.494, -8.019], [3.795, 2.533, -8.013], [3.796, 5.019, -8.013], [2.515, 10.066, -7.145], [2.519, 7.559, -7.146], [5.033, 0.02, -7.114], [5.036, 7.531, -7.116], [0.001, 5.015, -7.105], [2.519, 2.528, -7.107], [-0.001, 2.533, -7.104], [2.519, 5.024, -7.108], [2.518, 8.813, -6.251], [2.517, 1.258, -6.237], [2.518, 6.292, -6.24], [5.033, 8.812, -6.238], [2.519, 3.776, -6.223], [-0.001, 1.267, -6.223], [-0.0, 6.284, -6.224], [5.038, 3.775, -6.215], [3.774, 1.258, -5.34], [3.774, 8.811, -5.346], [1.259, 8.812, -5.348], [1.261, 6.293, -5.342], [1.26, 1.261, -5.339], [1.263, 3.776, -5.334], [3.775, 6.296, -5.338], [3.777, 3.776, -5.332], [3.775, 7.555, -4.45], [3.776, -0.001, -4.454], [1.26, 5.035, -4.454], [1.259, -0.0, -4.455], [1.26, 7.552, -4.454], [1.261, 2.519, -4.452], [3.775, 2.516, -4.451], [3.776, 5.036, -4.45], [2.518, 7.553, -3.561], [2.518, 0.0, -3.561], [2.518, 2.518, -3.561], [2.518, 5.036, -3.561], [0.0, 7.553, -3.561], [0.0, 0.0, -3.561], [0.0, 2.518, -3.561], [5.036, 5.036, -3.561], [2.518, 8.812, -2.67], [2.518, 1.259, -2.67], [2.518, 3.777, -2.67], [2.518, 6.294, -2.67], [0.0, 8.812, -2.67], [0.0, 1.259, -2.67], [5.036, 3.777, -2.67], [5.036, 6.294, -2.67], [3.777, 6.294, -1.78], [3.777, 8.812, -1.78], [3.777, 1.259, -1.78], [3.777, 3.777, -1.78], [1.259, 6.294, -1.78], [1.259, 8.812, -1.78], [1.259, 1.259, -1.78], [1.259, 3.777, -1.78], [3.777, 7.553, -0.89], [3.777, 10.071, -0.89], [3.777, 2.518, -0.89], [3.777, 5.036, -0.89], [1.259, 7.553, -0.89], [1.259, 10.071, -0.89], [1.259, 2.518, -0.89], [1.259, 5.036, -0.89], [0.0, 5.036, 0.0], [0.0, 7.553, 0.0], [0.0, 0.0, 0.0], [0.0, 2.518, 0.0], [2.518, 5.036, 0.0], [2.518, 7.553, 0.0], [2.518, 0.0, 0.0], [2.518, 2.518, 0.0], [0.0, 6.294, 0.89], [0.0, 8.812, 0.89], [0.0, 1.259, 0.89], [5.036, 3.777, 0.89], [2.518, 6.294, 0.89], [2.518, 8.812, 0.89], [2.518, 1.259, 0.89], [2.518, 3.777, 0.89], [1.259, 3.777, 1.78], [1.259, 6.294, 1.78], [1.259, 8.812, 1.78], [1.259, 1.259, 1.78], [3.777, 3.777, 1.78], [3.777, 6.294, 1.78], [3.777, 8.812, 1.78], [3.777, 1.259, 1.78], [1.259, 5.036, 2.67], [1.259, 7.553, 2.67], [1.259, 0.0, 2.67], [1.259, 2.518, 2.67], [3.777, 5.036, 2.67], [3.777, 7.553, 2.67], [3.777, 0.0, 2.67], [3.777, 2.518, 2.67], [2.518, 2.518, 3.561], [2.518, 5.036, 3.561], [2.518, 7.553, 3.561], [2.518, 0.0, 3.561], [5.036, 2.518, 3.561], [5.036, 5.036, 3.561], [5.036, 7.553, 3.561], [0.0, 0.0, 3.561], [-0.002, 3.775, 4.441], [2.513, 3.777, 4.445], [0.001, 6.296, 4.446], [2.519, 1.252, 4.454], [2.519, 6.298, 4.447], [2.518, 8.814, 4.457], [5.031, 1.255, 4.449], [-0.004, 8.816, 4.454], [3.773, 3.781, 5.323], [3.78, 6.297, 5.332], [1.252, 3.776, 5.333], [1.255, 8.814, 5.346], [1.26, 6.289, 5.339], [1.253, 1.253, 5.339], [3.777, 8.811, 5.351], [3.777, 1.253, 5.341], [3.778, 5.036, 6.206], [3.762, 2.518, 6.202], [1.261, 5.032, 6.224], [3.784, 7.553, 6.23], [1.241, 2.516, 6.22], [1.267, 7.549, 6.232], [1.256, 10.067, 6.245], [3.773, 10.07, 6.252], [2.543, 5.027, 7.098], [4.996, 2.524, 7.101], [2.512, 2.513, 7.098], [5.019, 5.03, 7.104], [2.536, 7.542, 7.115], [0.005, 7.551, 7.13], [0.009, 10.08, 7.155], [2.501, 10.07, 7.149], [5.02, 6.272, 7.992], [2.538, 3.768, 7.975], [2.541, 6.272, 7.983], [5.005, 3.778, 7.985], [4.998, 1.286, 8.011], [2.462, 1.27, 8.023], [2.541, 8.789, 8.023], [0.032, 8.816, 8.055], [1.276, 3.832, 8.84], [1.274, 6.222, 8.846], [1.197, 1.458, 8.884], [3.713, 1.299, 8.898], [3.797, 8.766, 8.908], [3.771, 6.311, 8.95], [1.342, 8.638, 8.977], [3.768, 3.716, 8.954], [1.267, 5.025, 9.567], [1.26, 2.658, 9.639], [1.302, 7.366, 9.674], [3.792, 7.537, 9.743], [3.783, 2.469, 9.755], [3.76, 10.049, 9.807], [3.726, 4.975, 9.87], [1.46, 9.46, 10.214], [2.66, 9.83, 10.782], [0.49, 1.28, 11.031], [3.196, 4.92, 11.217], [0.125, 8.137, 11.332], [0.404, 4.797, 11.435], [0.493, 3.074, 12.787], [0.473, 6.496, 12.833], [2.938, 3.184, 12.857], [0.306, 9.812, 12.864], [2.921, 6.381, 12.951], [2.901, 9.837, 13.055], [2.931, 4.77, 14.431], [2.936, 1.462, 14.446], [0.393, 1.439, 14.454], [2.908, 8.152, 14.492], [0.392, 8.148, 14.55], [0.432, 4.768, 14.582], [2.927, 3.099, 16.154], [2.933, 6.461, 16.182], [2.925, 9.822, 16.182], [0.402, 9.824, 16.168], [0.411, 3.098, 16.134], [0.402, 6.455, 16.146], [0.406, 4.779, 17.749], [0.408, 8.142, 17.778], [0.412, 1.42, 17.752], [2.922, 1.43, 17.782], [2.926, 4.779, 17.772], [2.925, 8.134, 17.787]]}}, {"contact_face": "(100)", "contact_strains_percent": [6.9, 6.9], "area_angstrom2": 25.4, "formula": "C96N8Zr12", "electron_barrier_eV": 3.06, "hole_barrier_eV": 2.23, "interface_energy_J_per_m2": 3.11, "k_mesh": [6, 6, 1], "largest_force_eV_per_angstrom": 0.297, "relaxation_settled": true, "thickest_mixed_layer_angstrom": 0.0, "contact_atoms": 20, "contact_atoms_over_3.6_angstrom_from_the_semiconductors": 16, "structure_from_the_learned_potential": {"lattice_angstrom": [[5.035, 0.0, 0.0], [0.0, 5.035, 0.0], [0.008, -1.254, 34.713]], "species": ["Zr", "Zr", "C", "C", "Zr", "Zr", "N", "N", "N", "N", "C", "C", "C", "C", "C", "C", "C", "C", "C", "C", "C", "C", "C", "C", "C", "C", "C", "C", "C", "C", "C", "C", "C", "C", "C", "C", "C", "C", "C", "C", "C", "C", "C", "C", "C", "C", "C", "C", "C", "C", "C", "C", "C", "C", "C", "C", "C", "C", "C", "C", "C", "C", "C", "C", "C", "C", "C", "C", "C", "C", "C", "C", "C", "C", "C", "C", "C", "C", "C", "C", "C", "C", "C", "C", "C", "C", "C", "C", "C", "C", "C", "C", "C", "C", "C", "C", "C", "C", "N", "N", "N", "N", "Zr", "Zr", "C", "C", "Zr", "Zr", "C", "C", "Zr", "Zr", "C", "C", "Zr", "Zr"], "cartesian_positions_angstrom": [[3.77, 5.02, -13.575], [1.252, 2.502, -13.575], [3.775, 2.502, -13.414], [1.258, 5.02, -13.414], [3.781, 2.509, -11.165], [1.264, 5.027, -11.166], [2.517, 1.251, -9.762], [5.034, 1.249, -9.765], [5.036, 3.769, -9.763], [2.516, 3.768, -9.762], [3.776, 1.224, -8.914], [3.775, 3.794, -8.916], [1.257, 3.74, -8.914], [1.256, 1.278, -8.914], [3.77, 2.509, -8.012], [3.774, -0.011, -8.009], [1.26, -0.009, -8.016], [1.256, 2.508, -8.005], [2.515, 2.514, -7.118], [5.037, -0.002, -7.126], [5.028, 2.514, -7.124], [2.514, -0.003, -7.119], [5.031, 3.774, -6.236], [2.514, 1.255, -6.227], [2.513, 3.773, -6.23], [5.033, 1.255, -6.234], [3.776, 1.26, -5.34], [3.773, 3.776, -5.343], [1.253, 3.775, -5.342], [1.253, 1.259, -5.339], [3.777, 2.519, -4.448], [3.776, -0.001, -4.449], [1.259, -0.002, -4.448], [1.26, 2.517, -4.447], [2.518, 2.518, -3.561], [2.518, 0.0, -3.561], [0.0, 2.518, -3.561], [0.0, 0.0, -3.561], [2.518, 3.777, -2.67], [2.518, 1.259, -2.67], [0.0, 3.777, -2.67], [0.0, 1.259, -2.67], [3.777, 1.259, -1.78], [3.777, 3.777, -1.78], [1.259, 1.259, -1.78], [1.259, 3.777, -1.78], [3.777, 2.518, -0.89], [3.777, 5.036, -0.89], [1.259, 2.518, -0.89], [1.259, 5.036, -0.89], [0.0, 0.0, 0.0], [0.0, 2.518, 0.0], [2.518, 0.0, 0.0], [2.518, 2.518, 0.0], [0.0, 1.259, 0.89], [0.0, 3.777, 0.89], [2.518, 1.259, 0.89], [2.518, 3.777, 0.89], [1.259, 3.777, 1.78], [1.259, 1.259, 1.78], [3.777, 3.777, 1.78], [3.777, 1.259, 1.78], [1.259, 0.0, 2.67], [1.259, 2.518, 2.67], [3.777, 0.0, 2.67], [3.777, 2.518, 2.67], [2.518, 2.518, 3.561], [2.518, 0.0, 3.561], [5.036, 2.518, 3.561], [5.036, 0.0, 3.561], [5.035, 3.778, 4.445], [2.516, 3.774, 4.448], [5.029, 1.261, 4.45], [2.509, 1.257, 4.445], [3.766, 1.26, 5.337], [1.256, 3.775, 5.336], [3.778, 3.772, 5.337], [1.254, 1.255, 5.339], [3.771, 2.516, 6.225], [1.255, 2.518, 6.226], [3.769, -0.003, 6.226], [1.248, 5.029, 6.226], [2.515, 2.515, 7.113], [5.029, 2.52, 7.11], [5.028, 5.038, 7.112], [2.507, 0.005, 7.114], [2.509, 1.262, 8.007], [2.511, 3.776, 8.003], [5.024, 3.777, 8.0], [5.032, 1.261, 8.003], [3.771, 3.775, 8.892], [1.254, 1.256, 8.899], [1.246, 3.772, 8.888], [3.771, 1.257, 8.889], [1.256, 2.54, 9.791], [3.773, 0.022, 9.79], [3.768, 2.491, 9.792], [1.25, 5.005, 9.792], [2.509, 2.521, 10.641], [2.511, 0.003, 10.636], [5.028, 5.036, 10.641], [5.03, 2.523, 10.635], [1.256, 1.258, 12.047], [3.774, 3.775, 12.048], [1.26, 1.25, 14.296], [3.777, 3.768, 14.297], [1.256, 3.77, 14.456], [3.773, 1.252, 14.456], [3.777, 1.247, 16.638], [1.259, 3.764, 16.637], [3.776, 3.768, 16.653], [1.258, 1.251, 16.653], [1.262, 1.246, 18.957], [3.78, 3.764, 18.957], [1.26, 3.767, 18.941], [3.778, 1.249, 18.942]]}, "structure_relaxed_in_r2scan": {"lattice_angstrom": [[5.035, 0.0, 0.0], [0.0, 5.035, 0.0], [0.004, -1.255, 34.693]], "species": ["Zr", "Zr", "C", "C", "Zr", "Zr", "N", "N", "N", "N", "C", "C", "C", "C", "C", "C", "C", "C", "C", "C", "C", "C", "C", "C", "C", "C", "C", "C", "C", "C", "C", "C", "C", "C", "C", "C", "C", "C", "C", "C", "C", "C", "C", "C", "C", "C", "C", "C", "C", "C", "C", "C", "C", "C", "C", "C", "C", "C", "C", "C", "C", "C", "C", "C", "C", "C", "C", "C", "C", "C", "C", "C", "C", "C", "C", "C", "C", "C", "C", "C", "C", "C", "C", "C", "C", "C", "C", "C", "C", "C", "C", "C", "C", "C", "C", "C", "C", "C", "N", "N", "N", "N", "Zr", "Zr", "C", "C", "Zr", "Zr", "C", "C", "Zr", "Zr", "C", "C", "Zr", "Zr"], "cartesian_positions_angstrom": [[3.772, 5.033, -13.587], [1.254, 2.515, -13.587], [3.773, 2.515, -13.412], [1.255, 5.032, -13.412], [3.772, 2.516, -11.129], [1.255, 5.033, -11.129], [2.512, 1.259, -9.759], [5.03, 1.255, -9.761], [5.029, 3.778, -9.761], [2.513, 3.774, -9.76], [3.772, 1.225, -8.906], [3.772, 3.805, -8.904], [1.253, 3.743, -8.907], [1.253, 1.288, -8.905], [3.768, 2.514, -8.019], [3.773, -0.002, -8.001], [1.257, -0.003, -8.021], [1.258, 2.516, -8.002], [2.516, 2.513, -7.117], [5.037, -0.005, -7.124], [5.028, 2.511, -7.127], [2.511, -0.005, -7.122], [5.039, 3.77, -6.234], [2.52, 1.252, -6.227], [2.519, 3.773, -6.228], [5.034, 1.254, -6.232], [3.779, 1.256, -5.338], [3.782, 3.772, -5.343], [1.259, 3.776, -5.34], [1.258, 1.256, -5.342], [3.777, 2.516, -4.45], [3.776, -0.006, -4.451], [1.259, -0.001, -4.45], [1.259, 2.515, -4.452], [2.518, 2.518, -3.561], [2.518, 0.0, -3.561], [0.0, 2.518, -3.561], [0.0, 0.0, -3.561], [2.518, 3.777, -2.67], [2.518, 1.259, -2.67], [0.0, 3.777, -2.67], [0.0, 1.259, -2.67], [3.777, 1.259, -1.78], [3.777, 3.777, -1.78], [1.259, 1.259, -1.78], [1.259, 3.777, -1.78], [3.777, 2.518, -0.89], [3.777, 5.036, -0.89], [1.259, 2.518, -0.89], [1.259, 5.036, -0.89], [0.0, 0.0, 0.0], [0.0, 2.518, 0.0], [2.518, 0.0, 0.0], [2.518, 2.518, 0.0], [0.0, 1.259, 0.89], [0.0, 3.777, 0.89], [2.518, 1.259, 0.89], [2.518, 3.777, 0.89], [1.259, 3.777, 1.78], [1.259, 1.259, 1.78], [3.777, 3.777, 1.78], [3.777, 1.259, 1.78], [1.259, 0.0, 2.67], [1.259, 2.518, 2.67], [3.777, 0.0, 2.67], [3.777, 2.518, 2.67], [2.518, 2.518, 3.561], [2.518, 0.0, 3.561], [5.036, 2.518, 3.561], [5.036, 0.0, 3.561], [5.043, 3.776, 4.452], [2.517, 3.776, 4.451], [5.034, 1.259, 4.452], [2.512, 1.259, 4.449], [3.772, 1.259, 5.336], [1.263, 3.778, 5.348], [3.779, 3.779, 5.337], [1.258, 1.261, 5.343], [3.775, 2.518, 6.225], [1.258, 2.518, 6.236], [3.782, 0.002, 6.228], [1.262, 5.038, 6.235], [2.52, 2.52, 7.121], [5.03, 2.525, 7.12], [5.038, 5.034, 7.122], [2.524, 0.004, 7.12], [2.516, 1.262, 8.015], [2.515, 3.78, 8.012], [5.03, 3.779, 8.017], [5.038, 1.262, 8.006], [3.771, 3.781, 8.909], [1.255, 1.263, 8.907], [1.257, 3.782, 8.896], [3.781, 1.263, 8.891], [1.257, 2.551, 9.796], [3.773, 0.035, 9.796], [3.772, 2.49, 9.795], [1.258, 5.011, 9.796], [2.515, 2.524, 10.653], [2.515, -0.0, 10.653], [5.033, 5.041, 10.65], [5.032, 2.517, 10.65], [1.258, 1.262, 12.02], [3.777, 3.779, 12.02], [1.259, 1.26, 14.303], [3.777, 3.778, 14.303], [1.258, 3.778, 14.477], [3.776, 1.26, 14.477], [3.776, 1.26, 16.635], [1.259, 3.777, 16.635], [3.776, 3.778, 16.652], [1.259, 1.26, 16.652], [1.259, 1.26, 18.949], [3.776, 3.777, 18.949], [1.259, 3.778, 18.933], [3.776, 1.26, 18.933]]}}, {"contact_face": "(311)", "contact_strains_percent": [6.9, -3.3], "area_angstrom2": 38.0, "formula": "C136N12Zr18", "electron_barrier_eV": 3.46, "hole_barrier_eV": 1.84, "interface_energy_J_per_m2": 3.85, "k_mesh": [6, 4, 1], "largest_force_eV_per_angstrom": 0.282, "relaxation_settled": true, "thickest_mixed_layer_angstrom": 0.0, "contact_atoms": 34, "contact_atoms_over_3.6_angstrom_from_the_semiconductors": 26, "structure_from_the_learned_potential": {"lattice_angstrom": [[2.518, 5.035, 0.0], [-5.035, 5.035, 0.0], [-3.624, 0.117, 33.052]], "species": ["Zr", "Zr", "C", "C", "Zr", "Zr", "C", "C", "Zr", "Zr", "N", "N", "N", "N", "N", "N", "C", "C", "C", "C", "C", "C", "C", "C", "C", "C", "C", "C", "C", "C", "C", "C", "C", "C", "C", "C", "C", "C", "C", "C", "C", "C", "C", "C", "C", "C", "C", "C", "C", "C", "C", "C", "C", "C", "C", "C", "C", "C", "C", "C", "C", "C", "C", "C", "C", "C", "C", "C", "C", "C", "C", "C", "C", "C", "C", "C", "C", "C", "C", "C", "C", "C", "C", "C", "C", "C", "C", "C", "C", "C", "C", "C", "C", "C", "C", "C", "C", "C", "C", "C", "C", "C", "C", "C", "C", "C", "C", "C", "C", "C", "C", "C", "C", "C", "C", "C", "C", "C", "C", "C", "C", "C", "C", "C", "C", "C", "C", "C", "C", "C", "C", "C", "C", "C", "C", "C", "N", "N", "N", "N", "N", "N", "Zr", "Zr", "C", "C", "Zr", "Zr", "C", "C", "Zr", "Zr", "C", "C", "Zr", "Zr", "C", "C", "Zr", "Zr", "C", "C", "Zr", "Zr", "C", "C"], "cartesian_positions_angstrom": [[-3.608, 3.959, -13.273], [-1.09, 1.441, -13.272], [1.681, 4.211, -12.458], [-0.837, 6.728, -12.458], [-3.16, 6.913, -11.923], [-0.642, 4.395, -11.923], [-2.888, 4.678, -11.324], [-0.372, 2.16, -11.323], [0.007, 0.027, -10.368], [-2.513, 2.545, -10.366], [-3.766, 6.279, -8.866], [-1.272, 6.333, -8.868], [-1.252, 3.752, -8.859], [1.258, 3.809, -8.87], [-1.258, 8.791, -8.83], [1.264, 6.271, -8.834], [-1.259, 5.034, -8.078], [-3.779, 7.551, -8.068], [-3.743, 5.042, -8.01], [-1.229, 2.514, -8.004], [1.234, 5.024, -7.995], [-1.286, 7.543, -7.993], [-2.502, 5.042, -7.119], [-0.012, 5.036, -7.116], [0.01, 2.518, -7.118], [-2.529, 7.547, -7.111], [-2.518, 2.517, -7.103], [0.003, 0.002, -7.102], [-2.516, 6.291, -6.225], [-0.005, 6.292, -6.231], [-0.003, 3.776, -6.238], [-2.514, 3.778, -6.232], [-2.519, 8.811, -6.23], [0.002, 1.262, -6.226], [-1.256, 3.774, -5.339], [-1.255, 6.3, -5.335], [-1.258, 8.822, -5.332], [-1.266, 1.26, -5.336], [1.256, 3.781, -5.343], [-3.774, 6.299, -5.338], [1.259, 2.523, -4.448], [-1.26, 2.519, -4.445], [-1.256, 5.036, -4.451], [-1.259, 7.558, -4.448], [-3.778, 5.047, -4.444], [1.259, 5.034, -4.449], [0.0, 0.0, -3.561], [0.0, 2.518, -3.561], [0.0, 5.036, -3.561], [0.0, 7.553, -3.561], [-2.518, 5.036, -3.561], [-2.518, 7.553, -3.561], [0.0, 1.259, -2.67], [0.0, 3.777, -2.67], [0.0, 6.294, -2.67], [-2.518, 3.777, -2.67], [-2.518, 6.294, -2.67], [-2.518, 8.812, -2.67], [-1.259, 8.812, -1.78], [-3.777, 6.294, -1.78], [1.259, 3.777, -1.78], [-1.259, 1.259, -1.78], [-1.259, 3.777, -1.78], [-1.259, 6.294, -1.78], [-3.777, 5.036, -0.89], [-3.777, 7.553, -0.89], [1.259, 5.036, -0.89], [-1.259, 2.518, -0.89], [-1.259, 5.036, -0.89], [-1.259, 7.553, -0.89], [0.0, 7.553, 0.0], [-2.518, 5.036, 0.0], [-2.518, 7.553, 0.0], [0.0, 0.0, 0.0], [0.0, 2.518, 0.0], [0.0, 5.036, 0.0], [-2.518, 3.777, 0.89], [-2.518, 6.294, 0.89], [-2.518, 8.812, 0.89], [0.0, 1.259, 0.89], [0.0, 3.777, 0.89], [0.0, 6.294, 0.89], [-1.259, 1.259, 1.78], [-1.259, 3.777, 1.78], [-1.259, 6.294, 1.78], [-1.259, 8.812, 1.78], [-3.777, 6.294, 1.78], [1.259, 3.777, 1.78], [-1.259, 2.518, 2.67], [-1.259, 5.036, 2.67], [-1.259, 7.553, 2.67], [-3.777, 5.036, 2.67], [-3.777, 7.553, 2.67], [1.259, 5.036, 2.67], [0.0, 0.0, 3.561], [0.0, 2.518, 3.561], [0.0, 5.036, 3.561], [-2.518, 2.518, 3.561], [-2.518, 5.036, 3.561], [-2.518, 7.553, 3.561], [-2.519, 6.294, 4.449], [-0.001, 1.262, 4.447], [-2.521, 8.813, 4.446], [-0.005, 3.777, 4.449], [0.006, 6.293, 4.45], [-2.517, 3.775, 4.448], [-1.257, 6.288, 5.334], [-1.261, 3.775, 5.34], [-3.779, 6.291, 5.341], [-1.261, 8.804, 5.336], [1.256, 3.773, 5.339], [-1.255, 1.256, 5.342], [-3.778, 5.026, 6.222], [-1.262, 5.034, 6.225], [-1.262, 2.515, 6.228], [1.258, 5.033, 6.229], [1.26, 2.518, 6.231], [-1.265, 7.545, 6.226], [-2.52, 5.03, 7.116], [-0.01, 5.029, 7.116], [-5.03, 5.036, 7.115], [-2.523, 7.55, 7.126], [-2.52, 2.514, 7.116], [-0.001, 2.506, 7.118], [-2.522, 8.816, 7.99], [-0.007, 6.29, 7.99], [0.011, 1.253, 8.005], [-2.534, 6.286, 8.005], [-2.504, 3.774, 8.003], [-0.011, 3.767, 8.001], [-3.752, 3.776, 8.88], [-1.237, 1.263, 8.88], [1.225, 3.767, 8.895], [-1.296, 6.286, 8.894], [-3.776, 6.287, 8.963], [-1.253, 3.768, 8.961], [-1.259, 7.567, 9.717], [1.259, 5.052, 9.714], [1.249, 2.532, 9.745], [-3.774, 4.99, 9.749], [-1.272, 5.049, 9.744], [-1.257, 2.475, 9.755], [-2.522, 8.777, 11.249], [-0.005, 6.258, 11.25], [0.371, 4.127, 12.208], [-2.146, 6.645, 12.208], [0.636, 1.891, 12.804], [-1.881, 4.409, 12.804], [-4.198, 4.594, 13.345], [-1.68, 2.076, 13.345], [1.087, 4.847, 14.157], [-1.431, 7.365, 14.157], [1.269, 2.512, 14.843], [-1.249, 5.029, 14.843], [-1.005, 2.755, 15.557], [-3.523, 5.273, 15.557], [1.742, 5.498, 16.27], [-0.776, 8.015, 16.27], [-0.554, 5.722, 16.968], [-3.072, 8.24, 16.968], [-0.33, 3.424, 17.667], [-2.848, 5.941, 17.667], [-2.621, 3.652, 18.378], [-0.103, 1.134, 18.378], [0.142, 6.41, 19.094], [-2.375, 8.928, 19.094]]}, "structure_relaxed_in_r2scan": {"lattice_angstrom": [[2.518, 5.035, 0.0], [-5.035, 5.035, 0.0], [-3.628, 0.134, 33.13]], "species": ["Zr", "Zr", "C", "C", "Zr", "Zr", "C", "C", "Zr", "Zr", "N", "N", "N", "N", "N", "N", "C", "C", "C", "C", "C", "C", "C", "C", "C", "C", "C", "C", "C", "C", "C", "C", "C", "C", "C", "C", "C", "C", "C", "C", "C", "C", "C", "C", "C", "C", "C", "C", "C", "C", "C", "C", "C", "C", "C", "C", "C", "C", "C", "C", "C", "C", "C", "C", "C", "C", "C", "C", "C", "C", "C", "C", "C", "C", "C", "C", "C", "C", "C", "C", "C", "C", "C", "C", "C", "C", "C", "C", "C", "C", "C", "C", "C", "C", "C", "C", "C", "C", "C", "C", "C", "C", "C", "C", "C", "C", "C", "C", "C", "C", "C", "C", "C", "C", "C", "C", "C", "C", "C", "C", "C", "C", "C", "C", "C", "C", "C", "C", "C", "C", "C", "C", "C", "C", "C", "C", "N", "N", "N", "N", "N", "N", "Zr", "Zr", "C", "C", "Zr", "Zr", "C", "C", "Zr", "Zr", "C", "C", "Zr", "Zr", "C", "C", "Zr", "Zr", "C", "C", "Zr", "Zr", "C", "C"], "cartesian_positions_angstrom": [[-3.592, 3.974, -13.3], [-1.074, 1.457, -13.3], [1.698, 4.231, -12.475], [-0.82, 6.749, -12.476], [-3.144, 6.922, -11.98], [-0.626, 4.405, -11.981], [-2.885, 4.691, -11.35], [-0.368, 2.173, -11.35], [0.011, 0.049, -10.447], [-2.507, 2.567, -10.449], [-3.757, 6.274, -8.859], [-1.278, 6.328, -8.883], [-1.24, 3.76, -8.862], [1.242, 3.812, -8.876], [-1.26, 8.79, -8.844], [1.258, 6.274, -8.844], [-1.258, 5.037, -8.077], [-3.778, 7.552, -8.076], [-3.752, 5.037, -8.022], [-1.232, 2.523, -8.025], [1.234, 5.032, -8.014], [-1.282, 7.545, -8.017], [-2.505, 5.033, -7.126], [-0.013, 5.032, -7.118], [0.01, 2.515, -7.124], [-2.53, 7.552, -7.122], [-2.516, 2.516, -7.114], [-0.001, -0.006, -7.109], [-2.519, 6.292, -6.239], [-0.004, 6.293, -6.237], [-0.006, 3.772, -6.235], [-2.512, 3.775, -6.237], [-2.52, 8.806, -6.231], [0.008, 1.257, -6.236], [-1.262, 3.773, -5.335], [-1.26, 6.294, -5.341], [-1.256, 8.81, -5.34], [-1.259, 1.256, -5.344], [1.256, 3.777, -5.34], [-3.774, 6.292, -5.34], [1.259, 2.516, -4.452], [-1.259, 2.512, -4.452], [-1.259, 5.036, -4.451], [-1.259, 7.55, -4.452], [-3.777, 5.034, -4.452], [1.259, 5.034, -4.452], [0.0, 0.0, -3.561], [0.0, 2.518, -3.561], [0.0, 5.036, -3.561], [0.0, 7.553, -3.561], [-2.518, 5.036, -3.561], [-2.518, 7.553, -3.561], [0.0, 1.259, -2.67], [0.0, 3.777, -2.67], [0.0, 6.294, -2.67], [-2.518, 3.777, -2.67], [-2.518, 6.294, -2.67], [-2.518, 8.812, -2.67], [-1.259, 8.812, -1.78], [-3.777, 6.294, -1.78], [1.259, 3.777, -1.78], [-1.259, 1.259, -1.78], [-1.259, 3.777, -1.78], [-1.259, 6.294, -1.78], [-3.777, 5.036, -0.89], [-3.777, 7.553, -0.89], [1.259, 5.036, -0.89], [-1.259, 2.518, -0.89], [-1.259, 5.036, -0.89], [-1.259, 7.553, -0.89], [0.0, 7.553, 0.0], [-2.518, 5.036, 0.0], [-2.518, 7.553, 0.0], [0.0, 0.0, 0.0], [0.0, 2.518, 0.0], [0.0, 5.036, 0.0], [-2.518, 3.777, 0.89], [-2.518, 6.294, 0.89], [-2.518, 8.812, 0.89], [0.0, 1.259, 0.89], [0.0, 3.777, 0.89], [0.0, 6.294, 0.89], [-1.259, 1.259, 1.78], [-1.259, 3.777, 1.78], [-1.259, 6.294, 1.78], [-1.259, 8.812, 1.78], [-3.777, 6.294, 1.78], [1.259, 3.777, 1.78], [-1.259, 2.518, 2.67], [-1.259, 5.036, 2.67], [-1.259, 7.553, 2.67], [-3.777, 5.036, 2.67], [-3.777, 7.553, 2.67], [1.259, 5.036, 2.67], [0.0, 0.0, 3.561], [0.0, 2.518, 3.561], [0.0, 5.036, 3.561], [-2.518, 2.518, 3.561], [-2.518, 5.036, 3.561], [-2.518, 7.553, 3.561], [-2.521, 6.295, 4.45], [-0.002, 1.259, 4.45], [-2.516, 8.812, 4.452], [-0.001, 3.777, 4.45], [0.005, 6.294, 4.45], [-2.518, 3.776, 4.45], [-1.258, 6.292, 5.335], [-1.259, 3.781, 5.341], [-3.78, 6.296, 5.342], [-1.257, 8.812, 5.344], [1.258, 3.78, 5.341], [-1.258, 1.257, 5.346], [-3.775, 5.035, 6.23], [-1.261, 5.04, 6.23], [-1.257, 2.519, 6.228], [1.258, 5.034, 6.236], [1.262, 2.522, 6.228], [-1.262, 7.548, 6.228], [-2.516, 5.035, 7.129], [-0.008, 5.036, 7.129], [-5.03, 5.037, 7.126], [-2.522, 7.556, 7.128], [-2.516, 2.521, 7.121], [0.004, 2.516, 7.124], [-2.521, 8.816, 8.006], [-0.002, 6.299, 8.002], [0.015, 1.259, 8.01], [-2.532, 6.296, 8.014], [-2.505, 3.775, 8.011], [-0.009, 3.775, 8.012], [-3.753, 3.782, 8.906], [-1.234, 1.263, 8.904], [1.231, 3.77, 8.917], [-1.287, 6.291, 8.912], [-3.776, 6.293, 8.968], [-1.256, 3.776, 8.964], [-1.259, 7.574, 9.734], [1.261, 5.056, 9.734], [1.239, 2.534, 9.754], [-3.759, 5.0, 9.771], [-1.278, 5.054, 9.749], [-1.241, 2.483, 9.767], [-2.529, 8.762, 11.338], [-0.011, 6.244, 11.336], [0.366, 4.119, 12.239], [-2.151, 6.637, 12.239], [0.626, 1.888, 12.869], [-1.892, 4.406, 12.869], [-4.216, 4.579, 13.365], [-1.698, 2.061, 13.364], [1.074, 4.836, 14.189], [-1.444, 7.354, 14.189], [1.261, 2.513, 14.882], [-1.257, 5.031, 14.882], [-1.007, 2.758, 15.613], [-3.524, 5.276, 15.613], [1.738, 5.507, 16.314], [-0.78, 8.025, 16.314], [-0.555, 5.731, 17.009], [-3.073, 8.249, 17.009], [-0.331, 3.437, 17.706], [-2.849, 5.955, 17.706], [-2.622, 3.668, 18.406], [-0.104, 1.15, 18.406], [0.146, 6.431, 19.137], [-2.372, 8.949, 19.137]]}}], "run_times": ["structure search with the learned potential PET-MAD, 5 runs (116 to 245 atoms): 822 to 1,505 s each on 16 vCPUs (AMD EPYC, Intel Xeon).", "r²SCAN relaxation in our DFT code, 4 runs (116 to 245 atoms): 279 to 516 s each on 16 vCPUs (Intel Xeon).", "r²SCAN single point in our DFT code, 4 runs (116 to 245 atoms): 222 to 1,000 s each on 16 vCPUs (Intel Xeon)."]}